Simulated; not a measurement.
{"formula": "Cu2CdSiTeSe3", "space_group": "Cm", "property": "surface energy and band edges", "of": {"face": "(0 0 1)", "terminations": ["half a plane of Cu, with 2 Se at 1.24 Å beneath it as cut", "half a plane of Cu, with Te at 1.34 Å beneath it as cut"]}, "method": {"name": "r²SCAN on a slab, with HSE06 for the band edges that are marked so", "program": "dft", "known_error": "In our tests on ten faces, ionisation energies were on average 0.4 eV off in HSE06 and 0.8 in r²SCAN, and up to 1.1 and 1.7 too low (MgO), and seven faces' affinities 0.3 and 0.4 eV off on average, and up to 0.9 and 1.2; the surface energy is untested."}, "notes": ["The cut leaves half of one plane on each side, and a face that ends in a whole plane can have very different values.", "The cut breaks 8.8 Cu–Se (2.42 to 2.43 Å) and 2.9 Cu–Te (2.56 Å) bonds per nm², for the two new faces together.", "The slab's two sides differ, so its energy and stress are their means, and any pair of numbers is in the order of the terminations.", "The slab is bare and stoichiometric. A learned potential (PET-OMat) chose its cut and starting positions, from which r²SCAN relaxed it, with its middle held. A reconstruction may have been missed.", "The values leave out spin–orbit coupling.", "The remaining notes are on the crystal's structure and ground state.", "r²SCAN puts Cu's and Ag's filled d levels too high, so such a compound's gap is typically 0.6 to 1.1 eV too narrow, and can close."], "caution": "Some of these results are doubtful; see the notes after them.", "structure": {"cell": {"a": 8.287, "b": 8.237, "c": 6.878, "beta": 126.03}, "sites": [["Cu", "4b", 0, 0.2373, 0], ["Cd", "2a", 0.4943, 0, 0.4776], ["Si", "2a", 0.9767, 0, 0.4798], ["Te", "2a", 0.3524, 0, 0.7599], ["Se", "2a", 0.8913, 0, 0.7448], ["Se", "4b", 0.3576, 0.2779, 0.2237]], "relaxed_in": "r²SCAN", "starting_structure": "a calculated one from the Open Quantum Materials Database", "slab": {"atoms": 32, "thickness_A": 22.3, "surface_cell": {"a": 5.84, "b": 5.84, "gamma": 90.4}}}, "values": {"mean_surface_energy_J_per_m2": 0.29, "ionisation_energy_eV": [4.9, 4.56], "electron_affinity_eV": [4.2, 3.87], "ionisation_energy_hse06_eV": [5.38, 5.03], "electron_affinity_hse06_eV": [4.01, 3.65], "mean_tensile_surface_stress_averaged_over_directions_N_per_m": 0.1, "outer_atoms_move_out_from_slab_middle_A": [{"Cu": -1.16}, {"Cu": -1.23}]}, "ground_state": {"method": "r²SCAN", "program": "dft", "energy_above_hull_meV_per_atom": 21, "magnetic_order": "none"}, "notes_on_the_results": {"notes": ["Relaxing moves Cu atoms by up to 1.2 Å, so the values are of a face that has rearranged, and may no longer end as it was cut."]}, "run_times": {"this_property": ["The learned potential PET-OMat, first guess at the structure, which DFT may not use (8 atoms): 10 s on 4 vCPUs (Intel Xeon).", "The learned potential PET-OMat, screening and relaxations of candidate slabs, 3 runs (at most 128 atoms): from 78 s (1 face) to 3.2 min (13 faces) on 16 vCPUs, summing to 6.1 min.", "r²SCAN single point, 23 runs: from 24 s (16 atoms, 105 k-points) to 5.0 min (64 atoms, 50 k-points, cell with vacuum) on 16 vCPUs (AMD EPYC), summing to 36 min.", "r²SCAN single point (24 atoms, 9 k-points, cell with vacuum): 37 s on 4 vCPUs (AMD EPYC).", "r²SCAN single point (8 atoms, 175 k-points): 30 s on 4 vCPUs (Intel Xeon 6975P-C).", "r²SCAN single point (24 atoms, 25 k-points, cell with vacuum): 4 s on one H100 GPU.", "r²SCAN relaxation in a fixed cell (24 atoms, 16 k-points, cell with vacuum, 5 steps): 52 s on 16 vCPUs (AMD EPYC).", "r²SCAN relaxation in a fixed cell, 7 runs (cell with vacuum): from 48 s (32 atoms, 16 k-points, 5 steps) to 4.0 min (48 atoms, 8 k-points, 19 steps) on 16 vCPUs (AMD EPYC), summing to 19 min.", "r²SCAN single point with band energies, 4 runs (cell with vacuum): from 1.8 min (32 atoms, 25 k-points, bands at 38 k-points) to 4.2 min (64 atoms, 15 k-points, bands at 22 k-points) on 16 vCPUs (AMD EPYC), summing to 12 min.", "r²SCAN single point with band energies, 2 runs (8 atoms, bands at 1 k-point): 15 s (75 k-points) and 20 s (5×5×5 k-mesh) on 4 vCPUs (AMD EPYC).", "HSE06 single point with band energies (8 atoms, 75 k-points, bands at 3 k-points): 27 s on 16 vCPUs (AMD EPYC).", "HSE06 single point, 4 runs (cell with vacuum): from 71 s (24 atoms, 9 k-points) to 5.0 min (48 atoms, 6 k-points) on 16 vCPUs (AMD EPYC), summing to 15 min.", "Together these used 24 vCPU-hours and 4 s of an H100.", "These runs were for 4 cuts of its faces together."]}}